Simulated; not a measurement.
{"formula": "SrHfN2", "space_group": "R-3m", "property": "point defect", "of": {"defect": "Hf vacancy"}, "method": {"name": "r²SCAN supercell at one k-point, searched from several starting structures in PBEsol, corrected for its size, and set against HSE06's band edges", "program": "VASP 6.6.1, with our DFT code for the band edges and the permittivity, and pydefect 0.10.1 for the correction", "known_error": "This sort of defect wasn't checked systematically, but donors' levels deeper than 0.1 eV were 0.4 eV from measured ones on average, and anion vacancies' 0.6 eV; formation energies were 0.5 eV off for Schottky and Frenkel pairs, nearly all in halides, and a like calculation of neutral oxygen vacancies was 0.8 eV off."}, "notes": ["Charges from +4 to −4 were calculated, in a supercell of 64 atoms whose images lie 9.7 Å apart. There, at one mean-value k-point, away from Γ, VASP relaxed 35 defect structures with PBEsol, and then, with r²SCAN, the best at each charge that the defect held. A relaxation stops, often at its first step in the second functional, once it is predicted to gain under 4 meV more in the first or 8 meV in the second, and that gain is counted. One that runs out of steps may have up to 50 meV left. The size correction (after Kumagai and Oba) uses a static permittivity of 39 to 143 by axis.", "At a charge of −2 or above, the vacancy's holes can bond the anions around it in many ways. So further starting structures brought those anions together, or moved one towards the empty site. The most promising new structures, if any, were also relaxed in r²SCAN, and count where it finds them clearly lower. A still lower one isn't ruled out.", "N₂ is taken as no richer than at 1000 K and 1 bar, and all else is at 0 K.", "The remaining notes are on the crystal's structure and ground state.", "A real form can lie above another if it is made at high pressure or temperature. DFT can also misrank two forms, as r²SCAN puts rutile above anatase, and hcp Co above bcc."], "caution": "Some of these results are doubtful; see the notes after them.", "structure": {"cell": {"a": 3.341, "c": 17.712}, "sites": [["Sr", "3a", 0, 0, 0], ["Hf", "3b", 0, 0, 0.5], ["N", "6c", 0, 0, 0.2328]], "relaxed_in": "r²SCAN", "starting_structure": "a calculated one from the Materials Project"}, "values": {"host_band_gap_eV": 1.19, "stable_charges": [4, 2, -4], "further_charges_may_be_stable": true, "transition_levels": [{"charges": "+4/+2", "above_valence_band_eV": 0.36, "below_conduction_band_eV": 0.83}, {"charges": "+2/-4", "above_valence_band_eV": null, "below_conduction_band_eV": null}], "formation_energy_with_fermi_level_at_valence_band_top_eV": {"+4": 4.22, "+2": 4.94, "-3": null, "-4": null}, "formation_energy_with_fermi_level_in_mid_gap_eV": 6.12, "growth_for_these_energies": {"favours_the_defect": "most", "chemical_potentials_from_elements_at_0_K_eV": {"Hf": -3.69}, "in_equilibrium_with": ["N₂ gas at 1000 K and 1 bar", "solid Sr₄HfN₄ from our own calculations"]}, "opposite_growth": {"chemical_potentials_from_elements_at_0_K_eV": {"Hf": -1.49}, "in_equilibrium_with": ["elemental Sr", "solid SrHf₂N₃ from our own calculations"], "adds_to_formation_energy_eV": 2.2}}, "ground_state": {"method": "r²SCAN", "program": "our DFT code", "energy_above_hull_meV_per_atom": 17, "magnetic_order": "none"}, "notes_on_the_results": {"notes": ["Aligned by the mean electrostatic potential, HSE06's valence-band top lies 0.45 eV below r²SCAN's, and its conduction-band bottom 0.09 eV above r²SCAN's, whose gap is 0.65 eV with the supercell's settings. These values leave out spin–orbit coupling, which narrows the ground state's gap by 0.04 eV. Unless it is said below, a deep level stays put while those edges move, so its depth changes by that edge's shift.", "The level (+4/+2) takes more than one electron at once (negative U), and there the charge +3 lies 0.29 eV higher.", "At a charge of −4, its 6 nearest N (at first 2.26 Å away) move about 0.25 Å outwards. At a charge of +2, one N atom nearby moves 2.0 Å, and then has 2 N at 1.34 Å. At a charge of +4, one N atom nearby moves 3.1 Å, into the empty site, and then has 3 N at 1.37 Å.", "At a charge of 0 it or the atoms near it can rearrange, but the best such structure that was found misses being stable by 0.75 eV where it comes nearest: one N atom nearby moves 2.1 Å, and then has 1 N at 1.24 Å.", "At a charge of +3 the defect can capture a hole from the valence-band top, which frees 0.65 eV. Its luminescence isn't settled, since its level (+4/+3) turns on whether one of its orbitals moves with a band edge, which is in doubt, so these numbers are only for information. The atoms then move, by 9.6 amu^½ Å in mass-weighted distance, and give 1.03 eV to phonons, which is more than that, so it gives off no light. By the forces that set off that motion, the phonons' mean energy is 20 meV, and so the Huang–Rhys factor is 51. The two states' parabolas cross 0.04 eV up, which is the classical barrier to capture without light. Any error in HSE06's gap passes into these energies. This capture is at the level (+4/+3), 0.65 eV above the valence-band top and 0.54 eV below the conduction-band bottom. That isn't among the levels above, since the state at a charge of +3 misses being stable by 0.29 eV where it comes nearest. In that state, with one unpaired electron and 47% of the atoms' spin on one N, one N atom nearby moves 2.0 Å, and then has 2 N at 1.33 Å.", "With the Fermi level at the conduction-band bottom, Sr on Hf's site and a distant vacancy of Sr together may cost less, so there this vacancy may turn into such a pair.", "The level (+4/+2) lies inside r²SCAN's own valence band, and would leave the gap if it moved with that edge to HSE06's. At a charge of +4 it has in effect become N on Hf's site beside a vacancy of N. No barrier to that change was calculated, so a plain vacancy may persist, with other levels. Only the nearest neighbours are listed, so longer bonds may be left out.", "Separate calculations, on this crystal or similar ones, suggest that, at a charge of −1, −2, −3 or −4, the vacancy may have a lower structure than this search found, in which an atom of another element has left its own site for the empty one. So the values that this is estimated to change most aren't given, and others may be off by some tenths of an eV. The other values and notes are for the structures that were found, which may persist behind a barrier that wasn't calculated.", "The remaining notes are on the crystal's structure and ground state.", "The crystal lies 17 meV per atom above another structure of this formula, one from the Materials Project in space group P4/nmm.", "At its size, the gap in r²SCAN is typically 20 to 40% too narrow, by our tests, and can be under half the real one."]}, "run_times": {"this_property": ["Our DFT code, r²SCAN single point (4 atoms, 196 k-points): 7 s on 4 vCPUs (Intel Xeon).", "Our DFT code, HSE06 single point (4 atoms, 256 k-points): 21 s on 16 vCPUs (AMD EPYC).", "Our DFT code, r²SCAN single point with band energies (4 atoms, 432 k-points, bands at 4 k-points): 10 s on 4 vCPUs (Intel Xeon).", "Our DFT code, r²SCAN DFPT Γ-point phonons, permittivity and Born charges with their ground state (4 atoms, 400 k-points, 1,350-point k-mesh for the density and further k-points of its own for the field's response): 3.5 min on 4 vCPUs (AMD EPYC).", "pydefect, finite-size charge corrections, 45 runs: 2 to 7 s each on 4 vCPUs, summing to 1.8 min.", "Its runs, timed or not, include those on the perfect crystal, and any on an element, but not those behind its hull of competing phases."]}}